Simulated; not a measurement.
{"formula": "Rb2AgAs3Se6", "space_group": "P2_1/c", "property": "point defect", "of": {"defect": "As vacancy", "site": ["As", "4e", 0.3898, 0.1613, 0.5065]}, "method": {"name": "r²SCAN+rVV10 supercell at one k-point, searched from several starting structures in PBEsol, corrected for its size, and set against HSE06's band edges", "program": "VASP 6.6.1, with our DFT code for the band edges and the permittivity, and pydefect 0.10.1 for the correction"}, "notes": ["Charges from +1 to −3 were calculated, in a supercell of 96 atoms whose images lie 14.9 Å apart. There, at one mean-value k-point, away from Γ, VASP relaxed 31 defect structures with PBEsol, and then, with r²SCAN+rVV10, the best at each charge that the defect held. A relaxation stops, often at its first step in the second functional, once it is predicted to gain under 4 meV more in the first or 8 meV in the second, and that gain is counted. One that runs out of steps may have up to 50 meV left. The size correction (after Kumagai and Oba) uses a static permittivity of 8.1 to 10.9 by axis. Of three sites it is on the one that is lowest at a charge of −3, by 0.38 and 0.68 eV in PBEsol. Its other charges were started only there, and on another site its levels may differ.", "At a charge of −1 or above, the vacancy's holes can bond the anions around it in many ways. So further starting structures brought those anions together, or moved one towards the empty site. The most promising new structures, if any, were also relaxed in r²SCAN+rVV10, and count where it finds them clearly lower. A still lower one isn't ruled out.", "Only the nearest neighbours are listed, so longer bonds may be left out.", "The remaining notes are on the crystal's structure and ground state.", "r²SCAN+rVV10 puts Cu's and Ag's filled d levels too high, so such a compound's gap is typically 0.6 to 1.1 eV too narrow, and can close."], "values": {"host_band_gap_eV": 2.14, "stable_charges": [1, -1, -3], "further_charges_may_be_stable": true, "transition_levels": [{"charges": "+1/-1", "above_valence_band_eV": 0.86, "below_conduction_band_eV": 1.28}, {"charges": "-1/-3", "above_valence_band_eV": 1.41, "below_conduction_band_eV": 0.73}], "formation_energy_with_fermi_level_at_valence_band_top_eV": {"+1": 0.19, "0": 1.15, "-1": 1.9, "-3": 4.71}, "formation_energy_with_fermi_level_in_mid_gap_eV": 0.83, "growth_for_these_energies": {"favours_the_defect": "most", "chemical_potentials_from_elements_at_0_K_eV": {"As": -0.41}, "in_equilibrium_with": ["solid AgSe₂ (structure by analogy)", "solid Rb₃AsSe₄ from the Materials Project", "solid Rb₃AsSe₁₆ from the Materials Project"]}, "opposite_growth": {"chemical_potentials_from_elements_at_0_K_eV": {"As": 0.0}, "in_equilibrium_with": ["elemental As"], "adds_to_formation_energy_eV": 0.41}, "capture_of_a_carrier": {"charge_before": 1, "captures": "electron", "zero_phonon_line_eV": 1.18, "relaxation_energy_eV": 0.8, "mean_phonon_energy_meV": 8, "huang_rhys_factor": 101.2, "classical_barrier_to_nonradiative_capture_eV": 0.05, "emission_peak_if_radiative_eV": null, "emission_width_at_300_K_eV": null}}, "structure": {"cell": {"a": 12.712, "b": 7.702, "c": 18.233, "beta": 128.44}, "sites": [["Rb", "4e", 0.0799, 0.1105, 0.2328], ["Rb", "4e", 0.2763, 0.6299, 0.6104], ["Ag", "4e", 0.0285, 0.0057, 0.425], ["As", "4e", 0.2811, 0.0905, 0.6541], ["As", "4e", 0.3399, 0.5442, 0.3684], ["As", "4e", 0.3898, 0.1613, 0.5065], ["Se", "4e", 0.0858, 0.2358, 0.0505], ["Se", "4e", 0.1578, 0.6783, 0.231], ["Se", "4e", 0.2241, 0.1051, 0.9182], ["Se", "4e", 0.2531, 0.5832, 0.9567], ["Se", "4e", 0.3855, 0.2113, 0.8086], ["Se", "4e", 0.4567, 0.2354, 0.6606]], "relaxed_in": "r²SCAN+rVV10", "starting_structure": "a measured one from the Crystallography Open Database"}, "ground_state": {"method": "r²SCAN+rVV10", "program": "our DFT code", "energy_above_hull_meV_per_atom": 0, "magnetic_order": "none"}, "notes_on_the_results": {"notes": ["Aligned by the mean electrostatic potential, HSE06's valence-band top lies 0.30 eV below r²SCAN+rVV10's, and its conduction-band bottom 0.27 eV above r²SCAN+rVV10's, whose gap is 1.57 eV with the supercell's settings. Unless it is said below, a deep level stays put while those edges move, so its depth changes by that edge's shift.", "The level (+1/−1) takes more than one electron at once, but there the charge 0 lies 0.10 eV higher, so near that a negative U isn't shown. The level (−1/−3) takes more than one electron at once, but there the charge −2 lies 0.05 eV higher with its hole self-trapped (and its self-interaction taken out), so near that a negative U isn't shown.", "At a charge of −3, one As atom nearby moves 1.0 Å towards the site, and then has 3 Se at 2.40 to 2.49 Å. At a charge of −1, its 3 nearest Se (at first 2.33 to 2.46 Å away) move by up to 0.2 Å outwards and 0.6 Å inwards, and two Se have formed a bond of 2.38 Å. At a charge of +1, one Se atom nearby moves 2.0 Å, into the empty site, and then has 2 Se at 2.34 Å.", "At a charge of +1 the defect can capture an electron from the conduction-band bottom, which frees 1.18 eV. The atoms then move, by 15.7 amu^½ Å in mass-weighted distance, and give 0.80 eV to phonons, so the emission peaks at 0.39 eV. Of that relaxation, 0.06 eV is the correction for the cell's size, mostly for the ions' polarisation beyond it. The motion and its forces are only those within the cell. By the forces that set off that motion, the phonons' mean energy is 8 meV, and so the Huang–Rhys factor is 101. That makes the band 0.19 eV wide at half its height in the cold, and 0.48 eV at 300 K. The two states' parabolas cross 0.05 eV up, which is the classical barrier to capture without light. Any error in HSE06's gap passes into these energies. This capture is at the level (+1/0), 0.96 eV above the valence-band top and 1.18 eV below the conduction-band bottom. That isn't among the levels above, since the state at a charge of 0 misses being stable by 0.10 eV where it comes nearest. In that state, with one unpaired electron and 75% of the atoms' spin on two Se, one Se atom nearby moves 1.0 Å towards the site, and then has 1 Se at 2.34 Å and 1 Ag at 2.64 Å, while one other Se atom moves 0.7 Å. Stiff modes rule the phonons' mean energy, so the Huang–Rhys factor is a lower bound. By these energies so much of what the capture frees goes to phonons that it would hardly give light, so its peak and width are only for information. In our tests in GaN, this method's emission peaks were 0.15 to 0.9 eV too low.", "With the Fermi level at the valence-band top, the formation energy is 3.36 eV at a charge of −2. By these runs that charge is never stable.", "With the Fermi level less than 0.57 eV below the conduction-band bottom its energy is below zero, so it would form until it had pushed the Fermi level back."], "on_the_method": {"known_error": "This sort of defect wasn't checked systematically, but donors' levels deeper than 0.1 eV were 0.4 eV from measured ones on average, and anion vacancies' 0.6 eV; formation energies were 0.5 eV off for Schottky and Frenkel pairs, nearly all in halides, and a like calculation of neutral oxygen vacancies was 0.8 eV off."}}, "run_times": {"this_property": ["Our DFT code, r²SCAN single point, 2 runs (48 atoms): 16 s (12 k-points) and 36 s (32 k-points) on 16 vCPUs (Intel Xeon).", "Our DFT code, r²SCAN single point with band energies, 4 runs (48 atoms): from 36 s (18 k-points, bands at 4 k-points) to 1.9 min (12 k-points, bands at 43 k-points) on 16 vCPUs, summing to 4.4 min.", "Our DFT code, HSE06 single point with band energies (48 atoms, 4 k-points, bands at 3 k-points): 3.0 h on 32 vCPUs (Intel Xeon).", "Our DFT code, r²SCAN DFPT Γ-point phonons, permittivity and Born charges with their ground state (48 atoms, 12 k-points, further k-points of its own for the field's response): 9.8 min on 16 vCPUs (Intel Xeon).", "pydefect, finite-size charge corrections, 38 runs: 2 to 6 s each on 4 vCPUs, summing to 2.0 min.", "Its runs, timed or not, include those on the perfect crystal, and any on an element, but not those behind its hull of competing phases."]}}